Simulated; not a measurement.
{"formula": "BaAg3", "space_group": "Pnma", "property": "orbital make-up of the electronic states", "method": {"name": "r²SCAN, with Löwdin's projections of the states", "program": "our DFT code", "known_error": "In our tests on 61 crystals, our DFT code and VASP agreed within 0.05 eV on a centre and 1 point on a share nine times in ten, but another choice of orbitals often changes a share by 10 to 60% of itself, and typically moves a centre by 0.1 eV, or by 0.3 for an early metal's d and 0.7 for a metal's p."}, "notes": ["Our DFT code projects the states on free atoms' orbitals, made orthogonal by Löwdin's method, and our own script averages over energy, so counts and shares are approximate.", "A shell's centre is the mean energy of the middle 80% of its filled states, over all its element's atoms, and its marks are the means around their 10% and 90% points. Its count includes its share of the bonds, so a formally empty shell has one too.", "Energies are from the Fermi level, and states are counted down to −12 eV, or −17 for Ba 5p. A shell may have gaps between its marks, so its centre is a mean and needn't be a level. Weight in a distant band can pull a mark far out, and the centre too.", "Densities of states are of both spins, and are converged to about 5%, except beside narrow peaks and in dips. Those at the Fermi level are averaged over about 0.1 eV, so beside a steep edge they take in its tail.", "The empty d shell of Ba is projected on for the shares, and not for the counts.", "The d shell of Ba is wide enough to take in part of the neighbours' states, so its weight at the Fermi level can be too high.", "These states are calculated without spin–orbit coupling, which would split Ba 5p."], "caution": "Some of these results are doubtful; see the notes after them.", "values": {"filled_shells": {"Ba 5p": {"electrons_per_atom": 6.0, "centre_eV": -14.23, "lower_mark_eV": -14.4, "upper_mark_eV": -14.1}, "Ag 4d": {"electrons_per_atom": 9.9, "centre_eV": -4.84, "lower_mark_eV": -5.8, "upper_mark_eV": -3.9}}, "states_at_the_fermi_level_per_eV_per_atom": 0.34, "mean_states_per_eV_per_atom_in_ranges_from_the_fermi_level": {"−1.5 to 0 eV": 0.31, "−0.3 to 0 eV": 0.37, "0 to 0.3 eV": 0.39, "0 to 1.5 eV": 0.51}, "shares_at_the_fermi_level_percent": {"Ba 5d": 41, "Ag 4d": 6, "the rest": 53}, "states_at_the_fermi_level_per_eV_per_atom_of_its_element": {"Ba 5d": 0.55, "Ag 4d": 0.028}}, "structure": {"cell": {"a": 8.398, "b": 7.701, "c": 6.297}, "sites": [["Ba", "4c", 0.029, 0.25, 0.1225], ["Ag", "4c", 0.3641, 0.25, 0.8513], ["Ag", "8d", 0.157, 0.0635, 0.5811]], "relaxed_in": "r²SCAN", "starting_structure": "a calculated one from the Alexandria database"}, "ground_state": {"method": "r²SCAN", "program": "our DFT code", "energy_above_hull_meV_per_atom": 27, "magnetic_order": "none"}, "notes_on_the_results": {"notes": ["Within 1.5 eV of the Fermi level the density of states, per eV and atom and averaged over about 0.1 eV, is highest (0.79) at the upper end of that range. Within 1.5 eV of the Fermi level it is lowest (0.18) at −0.70 eV.", "The rest of the states lies in shells that aren't named, such as most elements' outer s, or in no orbital, as between the atoms. At the Fermi level it is so large that the named shells are a poor description. Most metals' empty p shells aren't projected on, so their neighbours' counts and shares take in part of that weight."]}, "run_times": {"this_property": ["Our DFT code, r²SCAN single point with density of states, 2 runs (16 atoms, 150 k-points, 792-point k-mesh for the density of states): 82 s to 2.2 min each on 16 vCPUs (Intel Xeon).", "Of these, the runs added for the analysis of the shells (methods run: r²SCAN) used 35 vCPU-minutes.", "Of these, the runs added for the analysis of the Fermi level (methods run: r²SCAN) used 22 vCPU-minutes.", "A calculation may also rest on runs that weren't added for it."]}}